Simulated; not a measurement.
{"formula": "Ti2CrPtN", "space_group": "P4/mmm", "property": "magnetic ground state among collinear orders", "method": {"name": "r²SCAN", "program": "dft", "known_error": "On metals of V to Ni other than oxides and halides in our tests, it told rightly whether a magnet has a net moment or is an antiferromagnet in 82 of 96, made strong magnets' net moments 14% too large on average, and gave moments to 13 of 22 that have no magnetic order. Its competing phases and elements may have used any of our builds. Put on one zero, their energies agreed within 0.13 meV per atom in nine of ten, but about one magnetic run in fifty ended in another state."}, "notes": ["The moments are spins alone, and a site's is that within a sphere whose radius is about 0.4 of its atom's shortest bond.", "The values with spin–orbit coupling rest on a further run, with no atom moved and the spins started along c. All the others leave it out.", "Plain r²SCAN's moments in the antiferromagnetic metals that we tested were about right where the measured ones are large, but 1 to 2 μB too high where those are about 2 μB or less. Plain r²SCAN also gives moments, small or large, to many metals that have no magnetic order.", "r²SCAN puts the magnetic metals Cr, Fe and Co too low in energy beside many of their compounds, so this crystal's energy above the hull may be too high."], "caution": "Some of these results are doubtful; see the notes after them.", "structure": {"cell": {"a": 4.088, "c": 3.918}, "sites": [["Ti", "2e", 0, 0.5, 0.5], ["Cr", "1a", 0, 0, 0], ["Pt", "1c", 0.5, 0.5, 0], ["N", "1b", 0, 0, 0.5]], "relaxed_in": "r²SCAN", "starting_structure": "a calculated one from the Alexandria database"}, "values": {"magnetic_order": "antiferromagnetic", "kind_of_order_is_decided_in_this_method": true, "net_moment_μB_per_formula_unit": 0.0, "site_moments_μB": {"Cr": [2.3, -2.3]}, "with_spin_orbit": {"sizes_of_spin_moments_μB": {"Cr": 2.3}}, "without_it_on_the_same_k_points": {"sizes_of_spin_moments_μB": {"Cr": 2.31}}, "list_of_orders": [{"order": "spins opposed in all of the Cr–Cr pairs at 3.94 Å and none at 4.07 Å", "energy_meV_per_magnetic_atom": -66}, {"order": "the ground state's order (spins opposed in all of the Cr–Cr pairs at 3.94 Å and half at 4.07 Å)", "energy_meV_per_magnetic_atom": -62}, {"order": "spins opposed in all of the Cr–Cr pairs at 3.94 Å and 1/4 at 4.07 Å", "energy_meV_per_magnetic_atom": -53}, {"order": "spins opposed in none of the Cr–Cr pairs at 3.94 Å and half at 4.07 Å", "energy_meV_per_magnetic_atom": -1.3}, {"order": "parallel spins", "energy_meV_per_magnetic_atom": 0}]}, "ground_state": {"method": "r²SCAN", "program": "dft", "energy_above_hull_meV_per_atom": 61}, "notes_on_the_results": {"notes": ["By their coarse meshes of k-points, the list's energies can be several meV off.", "Spins are opposed in all of the Cr–Cr pairs at 3.92 Å and in half at 4.09 Å. The spins form alternating (101) layers, 2.8 Å apart. The pairs that N bridges at over 140° are Cr–N–Cr at 3.92 Å (180°), all opposed.", "This is the lowest state found from eight collinear starts. The list's distances and energies, per Cr, are from rougher runs with fewer k-points, on the structure relaxed from parallel spins. With the two compared states relaxed and with the full k-points, this state lies 67 meV per Cr below parallel spins. The order that is lowest in the list has no final run to set against this one, so the pattern of the opposed spins is in doubt. The list leaves out further states, from +35 up.", "In its magnetic order, a distortion strains the crystal by up to 0.4%, which is averaged out in the structure that is given."]}}